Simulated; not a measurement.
{"title": "The residual resistivity of Mo3Si (A15) with vacancies on sites of Si, 3.1 for each 100 of all its sites, which is 12% of its Si sites", "composition, at.%": {"Si": 22.6, "Mo": 77.4}, "the perfect crystal": "Mo3Si (A15), Pm-3n (223)", "series": ["The residual resistivity of Mo3Si (A15) with vacancies on sites of Si", "The residual resistivity of Mo3Si (A15) with defects, about 3 for each 100 of all the crystal's sites", "The residual resistivity of silicides with vacancies on sites of Si, about 3 for each 100 of all the crystal's sites"], "method": "The Kubo–Greenwood formula, summed by our own script on the levels and velocities of plane-wave PAW DFT in VASP 6.6.1, in r²SCAN, PBEsol and LDA, all on structures that PBEsol relaxed at 400 eV on 2×2×2 k-points. Each method has one self-consistent run on each cell, on 8 other inequivalent k-points, at 400 eV, with a Gaussian smearing of 0.1 eV and the PBE PAW datasets Si and Mo. The runs have no spin, and no moments were tried. A periodic cell conducts perfectly by itself, so each one's conductivity, as a mean over directions, was summed with an added scattering rate η of 0.1 to 0.5 eV (a Lorentzian's half width), and fitted to 1/(ρ + aη) + cη. The result is the cells' mean ρ, and the extrapolation is our own. The atoms are at rest, so it leaves out phonons, as well as grain boundaries, surfaces, spin–orbit coupling and localisation beyond the cell.", "structures found by": "Three supercells of different shapes each had 48 Si and 144 Mo sites. In each, 6 random Si atoms were taken out. Each cell was shaken and relaxed on the learned potential PET-MAD, and PBEsol then relaxed its atoms and its cell. The disorder is frozen in, and wasn't annealed. We didn't calculate whether the crystal would hold so much, or would hold it in this form, so a real film may instead have other defects, clusters or a second phase.", "our tests": "We compared about 680 of our results with about 3 defects for each 100 sites, in PBEsol, with the dilute limit by another method and program, which they needn't match exactly. In hosts with ample carriers, about 530 defects with no spin gave a median of 0.99 times that limit, with four fifths between 0.78 and 1.22 times, and all between 0.3 and 2.5. Another 70 weak scatterers, whose limit is under 5 µΩ·cm, gave 0.8 to 2.3 times, and 34 that were run with spin 0.2 to 1.9. In semimetals and other hosts with few carriers, 46 gave 0.1 to 3.3 times. That leaves out the cases that we call unresolved and ten whose guests lay in another place, and no larger amount was compared. The functionals share these errors, so their spread is no bound on them.", "lab check": "This method narrowly passed its lab check on crystals. r²SCAN (or PBEsol, for three with moments) was off by a factor of 1.32 on average, where our limit for passing is 1.35, against the measured residual resistivities of 21 crystals with 2 to 26% of vacancies or solutes. It gave 0.6 to 1.3 times the measured value, but 3.5 times for one nitride whose perfect crystal is unstable. It put in the right order all ten pairs that differ only in amount, and whose measured values differ by over 20%. None had interstitials or exchanged atoms, and none was of NiAl, TiN, Ru, Mo, Rh or Ir.", "doubts": ["The perfect crystal should give zero, but gives 2.9 µΩ·cm in r²SCAN, 3.2 µΩ·cm in PBEsol and 3.2 µΩ·cm in LDA, as the fit can take low transitions between a crystal's own bands for scattering. This value may be too high by about as much.", "Some of these results are doubtful; see the notes after them."], "the methods' range, as % of their mean": 1, "the first cell": {"vectors, Å": [[0.002, -9.673, -9.663], [-0.001, -9.673, 9.663], [-14.473, 0.001, 0.002]], "atoms, Å": [["Si", -7.24, -12.09, 2.41], ["Si", -7.24, -7.25, -2.41], ["Si", -9.65, -9.67, -4.85], ["Si", -7.22, -7.26, 2.41], ["Si", -9.63, -9.67, 0.01], ["Si", -7.24, -16.93, -2.41], ["Si", -9.65, -9.67, 4.86], ["Si", -7.27, -2.42, -2.41], ["Si", -9.65, -4.83, -4.82], ["Si", -7.25, -2.42, 2.41], ["Si", -7.24, -12.09, -2.41], ["Si", -9.65, -4.84, 4.83], ["Si", -7.25, -16.93, 2.41], ["Si", -2.42, -12.07, 2.41], ["Si", -4.85, -14.49, 0.0], ["Si", -2.41, -7.25, -2.39], ["Si", -4.83, -9.67, -4.81], ["Si", -2.41, -7.25, 7.23], ["Si", -4.82, -9.67, 4.81], ["Si", -2.39, -2.42, -2.41], ["Si", -4.82, -4.83, -4.83], ["Si", -2.41, -2.44, 2.42], ["Si", -4.85, -4.86, 0.0], ["Si", -2.42, -12.09, -2.41], ["Si", -4.82, -4.84, 4.83], ["Si", -2.41, -16.93, 2.41], ["Si", -4.85, -9.67, 9.66], ["Si", -12.06, -12.09, 2.43], ["Si", -14.45, -14.51, 0.0], ["Si", -12.05, -7.23, -2.41], ["Si", -14.47, -9.67, -4.83], ["Si", -12.08, -7.25, 2.42], ["Si", -0.02, -9.67, 0.01], ["Si", -12.05, -7.28, 7.26], ["Si", -14.47, -9.67, 4.83], ["Si", -14.47, -14.5, 4.84], ["Si", -12.05, -2.42, 2.38], ["Si", -14.44, -4.83, 0.0], ["Si", -12.05, -12.09, -2.41], ["Si", 0.0, -4.84, 4.83], ["Si", -12.05, -16.93, 2.41], ["Si", -14.44, -0.01, 0.0], ["Mo", -9.65, -12.12, 1.2], ["Mo", -9.65, -12.09, 3.64], ["Mo", -7.21, -10.88, 0.0], ["Mo", -7.27, -13.3, 0.0], ["Mo", -6.04, -14.51, 2.42], ["Mo", -8.46, -14.5, 2.39], ["Mo", -9.65, -7.25, -3.62], ["Mo", -9.65, -7.23, -1.19], ["Mo", -7.24, -6.04, -4.83], ["Mo", -7.24, -8.47, -4.83], ["Mo", -6.01, -9.67, -2.38], ["Mo", -8.43, -9.67, -2.41], ["Mo", -9.65, -7.22, 1.2], ["Mo", -9.65, -7.26, 3.62], ["Mo", -7.28, -6.04, 0.0], ["Mo", -7.21, -8.47, 0.0], ["Mo", -6.0, -9.67, 2.39], ["Mo", -8.43, -9.67, 2.42], ["Mo", -9.65, -7.25, 6.07], ["Mo", -9.65, -16.92, -1.17], ["Mo", -7.24, -6.04, 4.83], ["Mo", -7.24, -8.46, 4.83], ["Mo", -6.05, -9.68, 7.25], ["Mo", -8.47, -9.67, 7.28], ["Mo", -9.67, -12.09, 6.08], ["Mo", -9.69, -2.42, -1.18], ["Mo", -7.24, -10.88, 4.84], ["Mo", -7.24, -13.3, 4.84], ["Mo", -6.05, -4.83, -2.41], ["Mo", -8.47, -4.84, -2.39], ["Mo", -9.64, -2.42, 1.16], ["Mo", -9.65, -12.1, -6.07], ["Mo", -7.27, -1.2, 0.0], ["Mo", -7.26, -3.63, 0.0], ["Mo", -6.03, -4.83, 2.41], ["Mo", -8.46, -4.85, 2.38], ["Mo", -9.65, -12.09, -3.62], ["Mo", -9.65, -12.12, -1.19], ["Mo", -7.24, -10.88, -4.83], ["Mo", -7.24, -13.3, -4.83], ["Mo", -6.05, -14.51, -2.41], ["Mo", -8.46, -14.5, -2.38], ["Mo", -9.65, -16.92, 1.17], ["Mo", -9.65, -7.25, -6.07], ["Mo", -7.26, -15.71, 0.0], ["Mo", -7.27, -18.14, 0.0], ["Mo", -6.04, -9.67, -7.25], ["Mo", -8.46, -9.67, -7.28], ["Mo", -4.83, -12.06, 1.19], ["Mo", -4.83, -12.09, 3.61], ["Mo", -2.44, -10.85, 0.0], ["Mo", -2.41, -13.28, 0.0], ["Mo", -1.2, -14.5, 2.41], ["Mo", -3.62, -14.51, 2.41], ["Mo", -4.82, -7.25, -3.6], ["Mo", -4.83, -7.28, -1.18], ["Mo", -2.41, -6.04, -4.83], ["Mo", -2.41, -8.47, -4.83], ["Mo", -1.22, -9.67, -2.41], ["Mo", -3.63, -9.67, -2.38], ["Mo", -4.79, -7.29, 1.21], ["Mo", -4.8, -7.25, 3.6], ["Mo", -2.41, -6.07, 0.03], ["Mo", -2.45, -8.46, 0.04], ["Mo", -1.23, -9.64, 2.42], ["Mo", -3.62, -9.64, 2.38], ["Mo", -4.83, -7.26, 6.02], ["Mo", -4.82, -16.93, -1.21], ["Mo", -2.41, -6.06, 4.8], ["Mo", -2.41, -8.45, 4.8], ["Mo", -1.19, -9.67, 7.25], ["Mo", -3.62, -9.68, 7.25], ["Mo", -4.83, -12.09, 6.04], ["Mo", -4.82, -2.42, -1.21], ["Mo", -2.41, -10.87, 4.83], ["Mo", -2.41, -13.29, 4.83], ["Mo", -1.19, -4.84, -2.41], ["Mo", -3.62, -4.84, -2.41], ["Mo", -4.83, -2.42, 1.21], ["Mo", -4.82, -12.09, -6.03], ["Mo", -2.41, -1.22, 0.0], ["Mo", -2.42, -3.65, 0.0], ["Mo", -1.22, -4.87, 2.41], ["Mo", -3.61, -4.87, 2.41], ["Mo", -4.82, -12.09, -3.61], ["Mo", -4.83, -12.06, -1.19], ["Mo", -2.41, -10.89, -4.83], ["Mo", -2.41, -13.32, -4.83], ["Mo", -1.2, -14.51, -2.41], ["Mo", -3.62, -14.51, -2.41], ["Mo", -4.83, -16.93, 1.21], ["Mo", -4.82, -7.26, -6.03], ["Mo", -2.42, -15.71, 0.0], ["Mo", -2.41, -18.14, 0.0], ["Mo", -1.2, -9.67, -7.26], ["Mo", -3.62, -9.67, -7.25], ["Mo", -14.47, -12.09, 1.22], ["Mo", 0.0, -12.09, 3.64], ["Mo", -12.06, -10.89, 0.0], ["Mo", -12.03, -13.31, 0.0], ["Mo", -10.84, -14.5, 2.39], ["Mo", -13.25, -14.51, 2.42], ["Mo", -14.47, -7.25, -3.61], ["Mo", -14.47, -7.25, -1.19], ["Mo", -12.06, -6.03, -4.83], ["Mo", -12.06, -8.46, -4.83], ["Mo", -10.85, -9.67, -2.41], ["Mo", -13.27, -9.67, -2.41], ["Mo", -0.03, -7.25, 1.22], ["Mo", -0.03, -7.25, 3.61], ["Mo", -12.03, -6.02, 0.01], ["Mo", -12.06, -8.45, 0.0], ["Mo", -10.85, -9.67, 2.41], ["Mo", -13.28, -9.67, 2.41], ["Mo", -14.47, -7.25, 6.03], ["Mo", 0.0, -16.93, -1.21], ["Mo", -12.06, -6.05, 4.84], ["Mo", -12.06, -8.48, 4.83], ["Mo", -10.85, -9.71, 7.28], ["Mo", -13.24, -9.7, 7.25], ["Mo", -14.44, -12.09, 6.06], ["Mo", -14.44, -2.42, -1.22], ["Mo", -12.06, -10.9, 4.87], ["Mo", -12.06, -13.29, 4.86], ["Mo", -10.85, -4.81, -2.38], ["Mo", -13.23, -4.81, -2.41], ["Mo", -14.47, -2.42, 1.2], ["Mo", -14.47, -12.09, -6.05], ["Mo", -12.02, -1.21, -0.03], ["Mo", -12.02, -3.62, -0.03], ["Mo", -10.85, -4.84, 2.39], ["Mo", -13.27, -4.83, 2.42], ["Mo", -14.47, -12.09, -3.62], ["Mo", -14.47, -12.09, -1.2], ["Mo", -12.06, -10.88, -4.83], ["Mo", -12.06, -13.3, -4.83], ["Mo", -10.84, -14.51, -2.38], ["Mo", -13.25, -14.51, -2.41], ["Mo", -14.47, -16.93, 1.21], ["Mo", -14.47, -7.25, -6.04], ["Mo", -12.03, -15.72, 0.0], ["Mo", -12.03, -18.15, 0.0], ["Mo", -10.84, -9.68, -7.28], ["Mo", -13.25, -9.67, -7.25]]}, "notes_on_the_results": {"doubts": ["In r²SCAN, PBEsol and LDA a higher range of η moves the value by over 20%."]}, "run_times": ["relaxations with the learned potential PET-MAD, and not DFT, 4 runs (186 to 192 atoms): 20 to 31 s each on 4 vCPUs (Intel Xeon).", "PBEsol relaxation, in VASP, 7 runs (186 to 192 atoms): 299 to 1,305 s each on 32 vCPUs (AMD EPYC, Intel Xeon).", "r²SCAN single point with optical matrix elements, in VASP, 6 runs (186 to 192 atoms): 1,639 to 2,571 s each on 32 vCPUs (AMD EPYC, Intel Xeon).", "PBEsol single point with optical matrix elements, in VASP, 6 runs (186 to 192 atoms): 1,151 to 2,278 s each on 32 vCPUs (AMD EPYC, Intel Xeon).", "LDA single point with optical matrix elements, in VASP, 6 runs (186 to 192 atoms): 816 to 1,724 s each on 32 vCPUs (AMD EPYC, Intel Xeon)."]}